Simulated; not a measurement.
{"formula": "Sr2LaF7", "space_group": "P3m1", "property": "large polarons", "method": {"name": "r²SCAN, by Fröhlich's model and Feynman's solution of it, from the band masses, the Born charges and the vibrations at Γ", "program": "dft", "known_error": "In our tests on six simple semiconductors and halides, the electrons' coupling lay within 20% of the value that follows from measurements in five (listed by Devreese, arXiv:cond-mat/0004497) and was half of it in CuCl (whose measured phonon we took from memory), and holes, edges of d or f bands and compounds of Pb, Bi or Po weren't tested."}, "notes": ["Masses are in electron masses, at the polar phonons' energy from each band edge, and α is the Fröhlich coupling. The model leaves out short-range forces, which can trap a carrier whatever its α.", "The remaining notes are on the crystal's structure and ground state.", "The gap of a halide in r²SCAN is typically 25 to 35% too narrow, by our tests."], "structure": {"cell": {"a": 4.104, "c": 10.17}, "sites": [["Sr", "1a", 0, 0, 0], ["Sr", "1b", "1/3", "2/3", 0.3318], ["La", "1c", "2/3", "1/3", 0.6493], ["F", "1a", 0, 0, 0.2393], ["F", "1a", 0, 0, 0.5213], ["F", "1a", 0, 0, 0.7627], ["F", "1b", "1/3", "2/3", 0.0791], ["F", "1b", "1/3", "2/3", 0.6272], ["F", "1c", "2/3", "1/3", 0.4062], ["F", "1c", "2/3", "1/3", 0.901]], "relaxed_in": "r²SCAN", "starting_structure": "a calculated one from the Alexandria database"}, "values": {"electron_frohlich_coupling": null, "electron_polaron_binding_meV": null, "electron_polaron_mass_m_e": null, "hole_frohlich_coupling": 21.1, "hole_polaron_binding_meV": null, "hole_polaron_mass_m_e": null, "mean_longitudinal_polar_phonon_meV": 47}, "ground_state": {"method": "r²SCAN", "program": "dft", "energy_above_hull_meV_per_atom": 46, "magnetic_order": "none"}, "notes_on_the_results": {"notes": ["ε∞ is 2.42 and ε₀ is 11.4, and 1/ε∞ − 1/ε₀, as a mean over directions, is 0.325. The longitudinal polar modes that screen most lie between 42 and 55 meV.", "Electrons, at K: by our interpolation, one of their bands is flat, or curves the other way, in some direction, so no mass is given, and the model isn't applied.", "Holes, at Γ: the conductivity mass is 4.6, and α uses ⟨√m⟩² = 15. Summed over the polar modes, α is 21.09, and with a mean phonon of 47 meV the length √(ħ/2mω) is 2.3 Å. The polaron is bound by 2370 meV, and its mass is 89000. With the band's anisotropy, the coupling adds to the polaron's mass, to first order, as α = 44.42 would in a round band. By direction and band, the masses run from about 1.1 to 200 or more, so one mass stands for them only roughly. The polaron's binding and mass count as no value, since so strongly coupled a carrier may well trap itself and hop, which a large polaron's model doesn't describe. Many carriers would lie further from the edge than the band was followed, so the conductivity mass and the polaron's mass are rough.", "Each band within 0.12 eV of an edge is calculated out to 0.4 Å⁻¹ from it, and interpolated smoothly between the calculated directions. The conductivity mass is from the carriers' mean squared speed in those bands, by Boltzmann's weights. Their kT is set to two fifths of the phonons' energy, so that a parabolic band's current would be carried at that energy.", "For the coupling and the range of masses, a band is taken as a parabola in each direction, which understates α and the polaron's mass where it flattens further out. Where it doesn't reach the phonons' energy, the parabola is fitted where it comes nearest to that, and is rough. In the coupling, a split-off band counts by its Boltzmann factor at 300 K, or is left out if it's over 0.04 eV away and flat in some direction. A polaron's mass is the conductivity mass times the factor that Feynman's whole solution gives for the ellipsoid that best fits its band."]}, "run_times": {"this_property": ["r²SCAN DFPT Γ-point phonons, permittivity and Born charges with their ground state (10 atoms, 72 k-points, further k-points of its own for the field's response): 29 s on 16 vCPUs (Intel Xeon).", "r²SCAN single point with band energies, 4 runs (10 atoms, 72 k-points): from 7 s (bands at 14 k-points) to 20 s (bands at 70 k-points) on 4 vCPUs (Intel Xeon), summing to 53 s.", "r²SCAN single point with band energies (10 atoms, 72 k-points, bands at 169 k-points): 20 s on 4 vCPUs (Intel Xeon).", "Together these used 13 vCPU-minutes."]}}